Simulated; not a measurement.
{"formula": "ZrGaGe", "space_group": "Cmcm", "property": "Bader charges", "method": {"name": "r²SCAN, with Bader's analysis of the density", "program": "our DFT code", "known_error": "In our tests on over 100 crystals, our DFT code's and VASP's mean charges of an element differed by 0.01 e in the median, and by about 0.3 e at most, in perchlorates, where our DFT code's match a calculation with all the electrons."}, "notes": ["A Bader charge is not an oxidation state: in a salt it's usually smaller, and in an alloy it also counts how the atoms share the space.", "Our own script averages the atoms' charges, and gives any maximum of the density on a bond between two like atoms of a non-metal or metalloid to those atoms.", "Electrons between the atoms, as in an electride, count as an atom's unless the density has a maximum there."], "values": {"mean_charges_e": {"Zr": 1.38, "Ga": -0.39, "Ge": -0.99}, "mean_basin_volumes_Å3": {"Zr": 14.8, "Ga": 18.8, "Ge": 20.9}}, "structure": {"cell": {"a": 3.845, "b": 14.893, "c": 3.809}, "sites": [["Zr", "4c", 0, 0.0966, 0.25], ["Ga", "4c", 0, 0.7518, 0.25], ["Ge", "4c", 0, 0.434, 0.25]], "relaxed_in": "r²SCAN", "starting_structure": "a calculated one from the Alexandria database"}, "ground_state": {"method": "r²SCAN", "program": "our DFT code", "energy_above_hull_meV_per_atom": 35, "magnetic_order": "none"}, "run_times": {"this_property": ["Our DFT code, r²SCAN single point with Bader charges (6 atoms, 800 k-points): 25 s on 4 vCPUs (AMD EPYC)."]}}